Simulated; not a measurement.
{"formula": "ZrNbMn2", "space_group": "P4/mmm", "property": "electric field gradients and quadrupole couplings", "method": {"name": "r²SCAN", "program": "dft", "known_error": "In our tests on 74 crystals, none a known magnet or with a U, 83 quadrupole couplings lay typically 10% from the measured ones, but small ones can be far off, and in four salts with nearly degenerate d orbitals Fe's Mössbauer splittings were mostly 1.6 to 3 times too large."}, "notes": ["The gradients are for atoms at rest. Vzz is the tensor's principal value of largest size. A coupling is the size of eQVzz/h, for the isotope's tabulated quadrupole moment Q (Stone, IAEA, INDC(NDS)-0833, 2021).", "The gradients are those of the magnetic state, whose order, uneven filling of the orbitals or slight distortion can give a site a gradient or an asymmetry that the structure's symmetry forbids. Where it makes a site's atoms differ, the largest is given. An NQR line leaves out the hyperfine field of that order, which would split it.", "The remaining notes are on the crystal's structure and ground state.", "r²SCAN can give a metal moments that are too large, or that the real one lacks, and can choose the wrong order.", "r²SCAN's large moments on Mn made several metals' volumes over 5% too large in our tests."], "caution": "Some of these results are doubtful; see the notes after them.", "structure": {"cell": {"a": 3.185, "c": 6.861}, "sites": [["Zr", "1a", 0, 0, 0], ["Nb", "1b", 0, 0, 0.5], ["Mn", "2h", 0.5, 0.5, 0.2875]], "relaxed_in": "r²SCAN", "starting_structure": "a calculated one from the Alexandria database"}, "values": {"sites": {"Zr": {"Vzz_1e21_V_per_m2": -6.95, "asymmetry": 0.0, "isotope": "91Zr", "quadrupole_coupling_size_MHz": 29.6, "highest_NQR_line_MHz": 8.88}, "Nb": {"Vzz_1e21_V_per_m2": 5.01, "asymmetry": 0.0, "Vzz_axis": "along c", "isotope": "93Nb", "quadrupole_coupling_size_MHz": 38.7, "highest_NQR_line_MHz": 6.46}, "Mn": {"Vzz_1e21_V_per_m2": -1.47, "asymmetry": 0.0, "isotope": "55Mn", "quadrupole_coupling_size_MHz": 11.7, "highest_NQR_line_MHz": 3.51}}}, "ground_state": {"method": "r²SCAN", "program": "dft", "energy_above_hull_meV_per_atom": 157, "magnetic_order": "ferrimagnetic"}, "notes_on_the_results": {"notes": ["By Löwdin's projections, Nb's d orbitals hold 4.53 electrons, and dxy + dx²−y² − (dxz + dyz)/2 − dz² is +0.03, with z along the axis of Vzz. These counts move charge from anions to cations, so they compare only between sites with like neighbours, and to about 0.03 electron. A positive imbalance makes Vzz more positive, but uneven p orbitals, which aren't counted, often outweigh it.", "At Zr and Mn, a coarser mesh of k-points may change the gradient by up to a quarter, or by 0.04 × 10²¹ V/m² where it is small.", "The remaining notes are on the crystal's structure and ground state.", "Another structure of this formula, one built by analogy with a form of ZrNbTc₂, in space group I4/mmm, lies 30 meV per atom below the crystal."]}, "run_times": {"this_property": ["r²SCAN single point with electric field gradients, 2 runs (4 atoms, spin-polarised): 32 s (5,408 k-points) and 70 s (14,256 k-points) on 16 vCPUs (AMD EPYC).", "r²SCAN single point (4 atoms, 3,072 k-points, spin-polarised): 89 s on 4 vCPUs (Intel Xeon).", "Together these used 33 vCPU-minutes."]}}